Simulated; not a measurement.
{"formula": "Ba2PaN3", "space_group": "C2/m", "property": "refractive index and optical absorption", "method": {"name": "r²SCAN by independent particles, moved to HSE06's gap, without excitons, local fields, phonons or spin–orbit coupling", "program": "dft", "known_error": "In our tests on 54 crystals with direct gaps over 1.2 eV, it missed the refractive index measured below the gap by 3% on average, while Abbe numbers were about a quarter too high, and absorption near the edge was often only half the measured."}, "notes": ["The onsets share the error of HSE06's gap. In our three tests on gaps that end in an empty f level, HSE06 without spin–orbit coupling lay 0 to 1.1 eV above the measured optical gap.", "Coordinates of k are in the reciprocal axes of the conventional cell.", "The remaining notes are on the crystal's structure and ground state.", "Few compounds of Pa have been made, so a missing competing phase is likelier than usual.", "With spin–orbit coupling a gap in r²SCAN is usually too narrow, so it needn't be nearer the real one than the gap without."], "caution": "Some of these results are doubtful; see the notes after them.", "structure": {"cell": {"a": 6.509, "b": 11.19, "c": 6.754, "beta": 108.32}, "sites": [["Ba", "2a", 0, 0, 0], ["Ba", "2d", 0, 0.5, 0.5], ["Ba", "4g", 0, 0.3378, 0], ["Pa", "4h", 0, 0.1659, 0.5], ["N", "4i", 0.1728, 0, 0.6891], ["N", "8j", 0.2359, 0.1949, 0.3002]], "relaxed_in": "r²SCAN", "starting_structure": "a calculated one from the Alexandria database"}, "values": {"refractive_index_at_long_wavelengths": 2.66, "electronic_permittivity": 7.08, "refractive_index_at_589_nm": 3.01, "refractive_index_at_589_nm_by_polarisation": {"at 35° from a": 2.94, "along b": 2.97, "at 17° from c": 3.1}, "birefringence_at_long_wavelengths": 0.054, "birefringence_at_589_nm": 0.161, "abbe_number": null, "onset_of_direct_absorption_at_1_per_μm_eV": 1.82, "onset_above_band_gap_eV": 0.51, "onset_of_direct_absorption_at_10_per_μm_eV": 2.64, "direct_absorption_at_589_nm_per_μm": 8.3, "efficiency_of_an_ideal_solar_cell_0.5_μm_thick_by_direct_absorption_percent": 19.5}, "ground_state": {"method": "r²SCAN", "program": "dft", "energy_above_hull_meV_per_atom": 0, "magnetic_order": "none"}, "notes_on_the_results": {"notes": ["Every transition is moved up by 0.72 eV, which makes the least direct gap 1.44 eV, as in HSE06. The band gap in HSE06 is 1.32 eV, and without phonons nothing is absorbed between the two.", "The transition across r²SCAN's least direct gap, at the zone-boundary point k = (0.5, 0.5, −0.5), is weak: its Kane energy 2|p|²/m is 0.01 eV, as a mean over polarisations. No transition at that point up to 3.0 eV higher has a mean Kane energy of 1 eV.", "Direct absorption that is under 1 per μm, but can still matter in a thick piece, begins at the least direct gap of 1.44 eV.", "Some polarisation reaches 1 per μm at 1.80 eV, and at 1.89 eV all of them do, a spread of 0.08 eV. The first polarisation lies at 19° from a and the last at 41° from c, 86° apart.", "Up to 8 eV, the mean ε₂, smoothed by 0.1 eV, has a peak of 6.0 at 3.9 eV.", "Light of 589 nm lies above the direct gap, so the index there is the real part of a complex one, which we haven't tested and which can change fast with the wavelength. The mean index doesn't rise from 656 nm to 486, where it is 3.07 and 2.96, so it has no Abbe number.", "Sunlight (AM1.5G) offers 35.5 mA/cm² above the band gap of 1.32 eV, of which a film 500 nm thick on a mirror, with no reflection at its front, absorbs 21.0 by direct transitions. With only the radiative loss of a perfect absorber with that gap, a film's efficiency would be 19.5%. That is as uncertain as the absorption near the edge.", "The shift exceeds the gap that it corrects, so the strength of the absorption near the edge is uncertain. If p, d or f levels of Pa form a band edge, spin–orbit coupling mixes them, which can brighten a weak or forbidden transition, though not one that parity forbids, and can shrink the spread between polarisations. r²SCAN misplaces the f levels of Pa, so the transitions from or to them are unreliable.", "Spin–orbit coupling, which is left out, narrows the least direct gap by 0.15 eV, and may move the onsets by as much.", "The remaining notes are on the crystal's structure and ground state.", "At its size, the gap in r²SCAN is typically 20 to 40% too narrow, by our tests, and can be under half the real one."]}, "run_times": {"this_property": ["HSE06 single point (12 atoms, 64 k-points): 69 s on 16 vCPUs (Intel Xeon).", "r²SCAN single point with independent-particle optics (12 atoms, 160 k-points, 80-point k-mesh for the optics, 138 bands, k·p interpolation between the k-points): 1.9 min on 4 vCPUs (Intel Xeon).", "r²SCAN single point with independent-particle optics (12 atoms, 160 k-points, 1 k-point for the optics, 62 empty bands): 49 s on 4 vCPUs (Intel Xeon).", "Together these used 29 vCPU-minutes."]}}